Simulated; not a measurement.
{"formula": "Y2Ni3RhSi4", "space_group": "P-4m2", "property": "Bader charges", "method": {"name": "r²SCAN, with Bader's analysis of the density", "program": "our DFT code", "known_error": "In our tests on over 100 crystals, our DFT code's and VASP's mean charges of an element differed by 0.01 e in the median, and by about 0.3 e at most, in perchlorates, where our DFT code's match a calculation with all the electrons."}, "notes": ["Sites are numbered by element in the order of the structure's list, and are given only where an element's atoms differ by 0.05 e or more.", "A Bader charge is not an oxidation state: in a salt it's usually smaller, and in an alloy it also counts how the atoms share the space.", "Our own script averages the atoms' charges, and gives any maximum of the density on a bond between two like atoms of a non-metal or metalloid to those atoms.", "Electrons between the atoms, as in an electride, count as an atom's unless the density has a maximum there."], "values": {"mean_charges_e": {"Y": 1.73, "Ni": -0.84, "Rh": -1.22, "Si": 0.06}, "charges_of_unlike_sites_e": {"Ni1": -0.38, "Ni2": -1.06, "Si1": 0.09, "Si2": 0.1, "Si3": 0.04}, "mean_basin_volumes_Å3": {"Y": 14.2, "Ni": 14.7, "Rh": 19.4, "Si": 14.5}}, "structure": {"cell": {"a": 3.93, "c": 9.698}, "sites": [["Y", "2g", 0, 0.5, 0.2584], ["Ni", "1a", 0, 0, 0], ["Ni", "2g", 0, 0.5, 0.6241], ["Rh", "1b", 0.5, 0.5, 0], ["Si", "1c", 0.5, 0.5, 0.5], ["Si", "1d", 0, 0, 0.5], ["Si", "2g", 0, 0.5, 0.8621]], "relaxed_in": "r²SCAN", "starting_structure": "a calculated one from the Alexandria database"}, "ground_state": {"method": "r²SCAN", "program": "our DFT code", "energy_above_hull_meV_per_atom": 9, "magnetic_order": "none"}, "run_times": {"this_property": ["Our DFT code, r²SCAN single point with Bader charges (10 atoms, 588 k-points): 54 s on 4 vCPUs (AMD EPYC)."]}}